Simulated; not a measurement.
{"formula": "YAlO3", "space_group": "Imma", "property": "infrared spectrum", "method": {"name": "r²SCAN, from the harmonic vibrations at Γ and the Born charges", "program": "dft", "known_error": "In our tests of r²SCAN on 200 measured infrared and Raman lines of 41 crystals, half of the frequencies were within 1.6% and nine in ten within 7%, soft ones worst, but no intensity was compared with a measurement."}, "notes": ["By symmetry, the optical modes are 3Ag + 2B1g + 3B2g + 4B3g, seen in Raman spectra alone; 5B1u + 4B2u + 4B3u, seen in infrared spectra alone; and 2Au, seen in neither.", "Only a few kinds of bond are examined in naming a mode's motion, so it may also stretch others.", "The lines are at their harmonic, transverse frequencies. Stability away from Γ wasn't calculated. Intensities are areas, averaged over directions and for a mole of the formula as it's written. A relative one has the largest as 100, and is null where symmetry forbids the line. Brackets give the direction of the field that is absorbed. Only the main shares of the kinetic energy are given.", "The remaining notes are on the crystal's structure and ground state.", "The gap in r²SCAN is typically 20 to 30% too narrow, by our tests."], "caution": "Some of these results are doubtful; see the notes after them.", "values": {"infrared_active_lines": 13, "strongest_line_cm-1": 421, "its_intensity_km_per_mol": 744, "total_intensity_km_per_mol": 4337, "highest_polar_longitudinal_frequency_cm-1": 803, "lines": [{"frequency_cm-1": 103, "symmetry": "B1g", "relative_intensity": null, "raman_active": true, "kinetic_energy": "O 100%"}, {"frequency_cm-1": 123, "symmetry": "B2g", "relative_intensity": null, "raman_active": true, "kinetic_energy": "Y 62%, O 38%"}, {"frequency_cm-1": 137, "symmetry": "B3u (∥ a)", "relative_intensity": 66, "raman_active": false, "kinetic_energy": "O 55%, Y 37%"}, {"frequency_cm-1": 186, "symmetry": "B3g", "relative_intensity": null, "raman_active": true, "kinetic_energy": "Y 100%"}, {"frequency_cm-1": 212, "symmetry": "Ag", "relative_intensity": null, "raman_active": true, "kinetic_energy": "Y 96%"}, {"frequency_cm-1": 217, "symmetry": "B2g", "relative_intensity": null, "raman_active": true, "kinetic_energy": "O 63%, Y 37%"}, {"frequency_cm-1": 225, "symmetry": "B2u (∥ b)", "relative_intensity": 59, "raman_active": false, "kinetic_energy": "Y 45%, O 42%"}, {"frequency_cm-1": 261, "symmetry": "B1u (∥ c)", "relative_intensity": 59, "raman_active": false, "kinetic_energy": "Y 45%, O 37%, Al 18%"}, {"frequency_cm-1": 306, "symmetry": "B3u (∥ a)", "relative_intensity": 8, "raman_active": false, "kinetic_energy": "O 88%"}, {"frequency_cm-1": 363, "symmetry": "Ag", "relative_intensity": null, "raman_active": true, "kinetic_energy": "O 96%"}, {"frequency_cm-1": 364, "symmetry": "Au", "relative_intensity": null, "raman_active": false, "kinetic_energy": "O 99%"}, {"frequency_cm-1": 421, "symmetry": "B2u (∥ b)", "relative_intensity": 100, "raman_active": false, "kinetic_energy": "Al 69%, O 30%", "motion": "stretches Al–O"}, {"frequency_cm-1": 445, "symmetry": "B3u (∥ a)", "relative_intensity": 85, "raman_active": false, "kinetic_energy": "Al 60%, O 39%"}, {"frequency_cm-1": 447, "symmetry": "B1u (∥ c)", "relative_intensity": 36, "raman_active": false, "kinetic_energy": "O 58%, Al 42%"}, {"frequency_cm-1": 476, "symmetry": "B1u (∥ c)", "relative_intensity": 71, "raman_active": false, "kinetic_energy": "Al 75%, O 25%", "motion": "stretches Al–O"}, {"frequency_cm-1": 484, "symmetry": "B3g", "relative_intensity": null, "raman_active": true, "kinetic_energy": "O 100%", "motion": "stretches Al–O"}, {"frequency_cm-1": 493, "symmetry": "B2g", "relative_intensity": null, "raman_active": true, "kinetic_energy": "O 99%"}, {"frequency_cm-1": 495, "symmetry": "B1u (∥ c)", "relative_intensity": 28, "raman_active": false, "kinetic_energy": "O 58%, Al 41%"}, {"frequency_cm-1": 515, "symmetry": "B1g", "relative_intensity": null, "raman_active": true, "kinetic_energy": "O 100%", "motion": "stretches Al–O"}, {"frequency_cm-1": 519, "symmetry": "B2u (∥ b)", "relative_intensity": 11, "raman_active": false, "kinetic_energy": "Al 96%", "motion": "stretches Al–O"}, {"frequency_cm-1": 520, "symmetry": "Au", "relative_intensity": null, "raman_active": false, "kinetic_energy": "Al 99%", "motion": "stretches Al–O"}, {"frequency_cm-1": 531, "symmetry": "B3g", "relative_intensity": null, "raman_active": true, "kinetic_energy": "O 100%"}, {"frequency_cm-1": 557, "symmetry": "Ag", "relative_intensity": null, "raman_active": true, "kinetic_energy": "O 100%"}, {"frequency_cm-1": 640, "symmetry": "B2u (∥ b)", "relative_intensity": 13, "raman_active": false, "kinetic_energy": "O 95%", "motion": "stretches Al–O"}, {"frequency_cm-1": 667, "symmetry": "B3u (∥ a)", "relative_intensity": 31, "raman_active": false, "kinetic_energy": "O 88%", "motion": "stretches Al–O"}, {"frequency_cm-1": 724, "symmetry": "B1u (∥ c)", "relative_intensity": 15, "raman_active": false, "kinetic_energy": "O 92%", "motion": "stretches Al–O"}, {"frequency_cm-1": 777, "symmetry": "B3g", "relative_intensity": null, "raman_active": true, "kinetic_energy": "O 100%", "motion": "stretches Al–O"}]}, "structure": {"cell": {"a": 5.203, "b": 7.416, "c": 5.243}, "sites": [["Y", "4e", 0, 0.25, 0.487], ["Al", "4a", 0, 0, 0], ["O", "4e", 0, 0.25, 0.9121], ["O", "8g", 0.25, 0.0483, 0.25]], "relaxed_in": "r²SCAN", "starting_structure": "a guess, made by putting other elements into another crystal's structure, and relaxing or resizing it with learned potentials"}, "ground_state": {"method": "r²SCAN", "program": "dft", "energy_above_hull_meV_per_atom": 25, "magnetic_order": "none"}, "notes_on_the_results": {"notes": ["The second strongest line, at 445 cm⁻¹, is 85% as strong as the strongest, so a small error could make them change places.", "The Born charges, as means over directions and each element's atoms, are 3.94 for Y, 2.94 for Al and −2.29 for O.", "The remaining notes are on the crystal's structure and ground state.", "The crystal lies 25 meV per atom above another structure of this formula, one from the Materials Project in space group Pnma."]}, "run_times": {"this_property": ["r²SCAN DFPT Γ-point phonons, permittivity and Born charges with their ground state (10 atoms, 108 k-points, further k-points of its own for the field's response): 14 s on 16 vCPUs (AMD EPYC)."]}}